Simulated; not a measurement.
{"formula": "CoRu2Ir3", "space_group": "P2_1/m", "property": "magnetic ground state among collinear orders", "method": {"name": "r²SCAN", "program": "dft", "known_error": "On metals of V to Ni other than oxides and halides in our tests, it told rightly whether a magnet has a net moment or is an antiferromagnet in 82 of 96, made strong magnets' net moments 14% too large on average, and gave moments to 13 of 22 that have no magnetic order. Its competing phases and elements may have used any of our builds. Put on one zero, their energies agreed within 0.13 meV per atom in nine of ten, but about one magnetic run in fifty ended in another state."}, "notes": ["The moments are spins alone, and a site's is that within a sphere whose radius is about 0.4 of its atom's shortest bond.", "A label such as Ru1 counts that element's sites, in the structure's order.", "The values with spin–orbit coupling rest on a further run, with no atom moved and the spins started along c. All the others leave it out.", "r²SCAN puts the magnetic metals Cr, Fe and Co too low in energy beside many of their compounds, so one that has been made can seem unstable, most of all where that element is among its competing phases.", "Plain r²SCAN's moments in the antiferromagnetic metals that we tested were about right where the measured ones are large, but 1 to 2 μB too high where those are about 2 μB or less. Plain r²SCAN also gives moments, small or large, to many metals that have no magnetic order."], "caution": "Some of these results are doubtful; see the notes after them.", "structure": {"cell": {"a": 5.351, "b": 3.765, "c": 8.023, "beta": 90.23}, "sites": [["Co", "2e", 0.1261, 0.25, 0.2519], ["Ru", "2e", 0.1203, 0.25, 0.5834], ["Ru", "2e", 0.6244, 0.25, 0.9203], ["Ir", "2e", 0.1211, 0.25, 0.9139], ["Ir", "2e", 0.6241, 0.25, 0.2483], ["Ir", "2e", 0.6314, 0.25, 0.5831]], "relaxed_in": "r²SCAN", "starting_structure": "a calculated one from the Alexandria database"}, "values": {"magnetic_order": "antiferromagnetic", "kind_of_order_is_decided_in_this_method": true, "net_moment_μB_per_formula_unit": 0.0, "site_moments_μB": {"Co": [1.7, -1.7], "Ru1": [0.05, -0.05], "Ru2": [0.03, -0.03], "Ir2": [0.06, -0.06], "Ir3": [0.05, -0.05]}, "with_spin_orbit": {"sizes_of_spin_moments_μB": {"Co": 1.69}}, "without_it_on_the_same_k_points": {"sizes_of_spin_moments_μB": {"Co": 1.7}}, "list_of_orders": [{"order": "spins opposed in none of the Co–Co pairs at 3.77 Å, all at 4.61 Å and none at 4.65 Å", "energy_meV_per_magnetic_atom": -29}, {"order": "the ground state's order (spins opposed in none of the Co–Co pairs at 3.77 Å, all at 4.61 Å and all at 4.65 Å)", "energy_meV_per_magnetic_atom": -29}, {"order": "spins opposed in half of the Co–Co pairs at 3.77 Å, 3/4 at 4.61 Å and 1/4 at 4.65 Å", "energy_meV_per_magnetic_atom": -22}, {"order": "spins opposed in none of the Co–Co pairs at 3.77 Å, none at 4.61 Å and all at 4.65 Å", "energy_meV_per_magnetic_atom": -20}, {"order": "spins opposed in all of the Co–Co pairs at 3.77 Å, half at 4.61 Å and half at 4.65 Å", "energy_meV_per_magnetic_atom": -18.1}, {"order": "parallel spins", "energy_meV_per_magnetic_atom": 0}]}, "ground_state": {"method": "r²SCAN", "program": "dft", "energy_above_hull_meV_per_atom": 68}, "notes_on_the_results": {"notes": ["By their coarse meshes of k-points, the list's energies can be several meV off.", "Spins are parallel out to 3.76 Å, and opposed in all of the Co–Co pairs at 4.61 Å and in all at 4.65 Å. The spins form (100) layers 1.4 to 4.0 Å apart, two up and two down.", "This is the lowest state found from 13 collinear starts. The list's distances and energies, per Co, are from rougher runs with fewer k-points, on the structure relaxed from parallel spins. With the two compared states relaxed and with the full k-points, this state lies 28 meV per Co below parallel spins. The order that is lowest in the list has no final run to set against this one, so the pattern of the opposed spins is in doubt. The list leaves out further states, from −19.6 up."]}}